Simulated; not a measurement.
{"formula": "C18H13BrSe", "space_group": "P-1", "property": "relaxed structure and formation energy", "method": {"name": "r²SCAN+rVV10", "program": "dft", "known_error": "On molecular and organic crystals with hydrogen in our tests, none with a Hubbard U, it put 14 formation energies 0.1 eV per atom below their measured enthalpies, and made volumes 5% too small, on average. Its competing phases and elements may have used any of our builds. Put on one zero, their energies agreed within 0.13 meV per atom in nine of ten, but about one magnetic run in fifty ended in another state."}, "notes": ["The hull is built from a list of measured and predicted phases of these elements, in the same method. Most of those were relaxed by a learned potential and then loosely by DFT, which in a few left the potential's cell as it was.", "The formation energy leaves out zero-point energy, which matters with so much hydrogen.", "The cohesive energy is relative to free atoms, and not to free molecules.", "An organic compound can lie far above the hull and still keep, since its bonds change only over high barriers.", "The groups are judged by their atoms' distances, and leave out bonds to metals.", "A label such as C1 counts that element's sites, in the structure's order.", "Our list of phases has no other structure of this formula, so none was compared.", "In a crystal of molecules, the gap in r²SCAN+rVV10 was typically 35 to 45% narrower than by G₀W₀ in our tests."], "values": {"formation_energy_eV_per_atom": 0.044, "energy_above_hull_meV_per_atom": 177, "cohesive_energy_eV_per_atom": 5.21, "band_gap_eV": 2.61, "gap_is_direct": false, "least_direct_gap_eV": 2.63, "density_g_per_cm3": 1.9, "volume_Å3_per_atom": 10.29, "magnetic_order": "none", "covalent_groups_of_non_metals_per_formula_unit": {"C18H13BrSe": 1}, "dimensions_of_bonding": 0, "is_polar": false, "nearest_neighbours_Å": {"C–H": 1.08, "C–C": 1.37, "C–Br": 1.91, "C–Se": 1.93}, "neighbours": {"C1, C2, C5 and C8": "3 C at 1.37 to 1.51 Å", "C3": "2 C at 1.38 and 1.42 Å (123° apart) and 1 Br at 1.91 Å", "C4, C6, C9, C11, C12, C13, C14, C16 and C18": "1 H at 1.08 to 1.09 Å and 2 C at 1.37 to 1.41 Å (C–C–C 118 to 124°)", "C7 and C15": "2 H at 1.09 Å (106 to 107° apart) and 2 C at 1.50 to 1.55 Å (C–C–C 105°)", "C10 and C17": "2 C at 1.39 to 1.43 Å (119 to 120° apart) and 1 Se at 1.93 Å", "H1, H2, H3, H4, H5, H6, H7, H8, H9, H10, H11, H12 and H13": "1 C at 1.08 to 1.09 Å", "Se": "2 C at 1.93 Å (98° apart)", "Br": "1 C at 1.91 Å"}, "lowest_mixture_of_other_formulas": [{"formula": "CH4", "space_group": "I-43m", "share_of_atoms": 0.455, "formation_energy_eV_per_atom": -0.258, "structure_is_from": "the Materials Project"}, {"formula": "C", "share_of_atoms": 0.455}, {"formula": "HBr", "space_group": "Cmc2_1", "share_of_atoms": 0.061, "formation_energy_eV_per_atom": -0.264, "structure_is_from": "the Materials Project"}, {"formula": "Se", "share_of_atoms": 0.03}], "energy_above_that_mixture_meV_per_atom": 177}, "structure": {"cell": {"a": 5.562, "b": 10.995, "c": 11.411, "alpha": 98.05, "beta": 95.16, "gamma": 98.34}, "sites": [["C", "2i", 0.0242, 0.2713, 0.0318], ["C", "2i", 0.0355, 0.1963, 0.122], ["C", "2i", 0.0698, 0.8863, 0.7045], ["C", "2i", 0.0917, 0.0311, 0.2759], ["C", "2i", 0.1023, 0.7948, 0.7786], ["C", "2i", 0.1304, 0.642, 0.961], ["C", "2i", 0.1961, 0.2371, 0.9422], ["C", "2i", 0.1995, 0.1115, 0.1007], ["C", "2i", 0.2313, 0.0298, 0.1789], ["C", "2i", 0.2456, 0.6965, 0.7692], ["C", "2i", 0.2599, 0.6262, 0.8608], ["C", "2i", 0.2699, 0.3867, 0.6104], ["C", "2i", 0.2853, 0.6491, 0.277], ["C", "2i", 0.3105, 0.2676, 0.6253], ["C", "2i", 0.3119, 0.1298, 0.988], ["C", "2i", 0.3241, 0.5297, 0.2916], ["C", "2i", 0.4526, 0.488, 0.6532], ["C", "2i", 0.4684, 0.7502, 0.3179], ["H", "2i", 0.1, 0.2071, 0.8527], ["H", "2i", 0.1091, 0.9648, 0.3368], ["H", "2i", 0.0983, 0.4003, 0.5648], ["H", "2i", 0.1536, 0.584, 0.0293], ["H", "2i", 0.1103, 0.6626, 0.2352], ["H", "2i", 0.1703, 0.1884, 0.5904], ["H", "2i", 0.1815, 0.4506, 0.2607], ["H", "2i", 0.2713, 0.0445, 0.9228], ["H", "2i", 0.3355, 0.3164, 0.936], ["H", "2i", 0.3568, 0.9635, 0.1668], ["H", "2i", 0.3734, 0.5539, 0.8545], ["H", "2i", 0.4394, 0.8437, 0.3072], ["H", "2i", 0.5109, 0.1536, 0.0056], ["Se", "2i", 0.4035, 0.6529, 0.6287], ["Br", "2i", 0.2611, 0.908, 0.5758]], "relaxed_in": "r²SCAN+rVV10", "before_relaxation": {"source": "a measured one from the Crystallography Open Database", "space_group": "P-1", "cell": {"a": 5.645, "b": 11.096, "c": 11.508, "alpha": 97.85, "beta": 95.04, "gamma": 97.96}, "sites": [["C", "2i", 0.0225, 0.2715, 0.0346], ["C", "2i", 0.0363, 0.1979, 0.1244], ["C", "2i", 0.0682, 0.8854, 0.7035], ["C", "2i", 0.0909, 0.0342, 0.2778], ["C", "2i", 0.1004, 0.7939, 0.7774], ["C", "2i", 0.1281, 0.642, 0.9583], ["C", "2i", 0.1923, 0.2376, 0.9454], ["C", "2i", 0.1971, 0.1122, 0.1026], ["C", "2i", 0.2303, 0.0318, 0.1799], ["C", "2i", 0.2443, 0.6964, 0.7693], ["C", "2i", 0.2583, 0.6277, 0.86], ["C", "2i", 0.2697, 0.3905, 0.6097], ["C", "2i", 0.2954, 0.6475, 0.2787], ["C", "2i", 0.3059, 0.2723, 0.6245], ["C", "2i", 0.3096, 0.1307, 0.9905], ["C", "2i", 0.3303, 0.53, 0.2936], ["C", "2i", 0.4516, 0.49, 0.6528], ["C", "2i", 0.4775, 0.7483, 0.3205], ["H", "2i", 0.1034, 0.21, 0.866], ["H", "2i", 0.1099, 0.9777, 0.3316], ["H", "2i", 0.1226, 0.404, 0.5705], ["H", "2i", 0.1444, 0.5924, 0.0188], ["H", "2i", 0.1476, 0.6607, 0.24], ["H", "2i", 0.1817, 0.2049, 0.5969], ["H", "2i", 0.2053, 0.4627, 0.2673], ["H", "2i", 0.273, 0.0549, 0.9317], ["H", "2i", 0.3164, 0.3089, 0.9414], ["H", "2i", 0.3426, 0.976, 0.1691], ["H", "2i", 0.3621, 0.5671, 0.8559], ["H", "2i", 0.4523, 0.8295, 0.311], ["H", "2i", 0.4864, 0.1538, 0.0069], ["Se", "2i", 0.4028, 0.6538, 0.6295], ["Br", "2i", 0.2576, 0.9074, 0.5768]]}}, "measured": ["Measured at 125 K: a = 5.645 Å, b = 11.096 Å, c = 11.508 Å, α = 97.85°, β = 95.04° and γ = 97.96° (Aschenbach et al., Dalton transactions, 2012; COD 7018098). The relaxed volume is 3.4% smaller. In the measured cell, the relaxed fractional coordinates put every atom but H within 0.07 Å of its measured place, and every H within 0.22 Å. A measured place of H is often rough, above all where it was found with X-rays, which hardly see H and put it too near the atom that it is bonded to."], "notes_on_the_results": {"notes": ["DFT reaches this structure both by itself and after a learned potential has taken the relaxation's first steps. No distortion of lower symmetry was looked for, except any that an order of spins or orbitals brings, so the crystal may be unstable against one.", "The strongest bonds, judged by their lengths, form separate C₁₈H₁₃SeBr groups, and the shortest contact between those is H–H at 2.26 Å. Between atoms other than H it is C–Se at 3.42 Å.", "The formation energy is relative to graphite, H₂ molecules, trigonal Se and solid Br₂.", "No moments survive from a start with parallel spins.", "The band gap is indirect, from the zone-boundary point k = (0, 0.5, 0) to a point near k = (0.48, −0.38, 0.4). The least direct gap lies at a point near k = (0.21, −0.5, 0.06). Here k is in the reciprocal axes of the conventional cell."]}, "run_times": {"relaxation_and_ground_state": ["The learned potential PET-MAD, first guess at the structure, which DFT may not use (66 atoms): 43 s on 4 vCPUs (AMD EPYC).", "r²SCAN+rVV10 single point, 2 runs (66 atoms, 16 k-points, spin-polarised): 12 to 35 s each on 16 vCPUs.", "r²SCAN+rVV10 relaxation, 4 runs (66 atoms): from 10 s (16 k-points, 2 steps) to 68 s (16 k-points, 14 steps) on 16 vCPUs, summing to 2.2 min.", "r²SCAN+rVV10 single point with band energies, 3 runs (66 atoms, 16 k-points): from 9 s (bands at 15 k-points) to 38 s (bands at 76 k-points) on 16 vCPUs, summing to 76 s.", "Together these used 71 vCPU-minutes."]}}